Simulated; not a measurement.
{"formula": "Sr2IrPtSn4", "space_group": "Amm2", "property": "Mössbauer parameters", "of": {"nucleus": "119Sn"}, "method": {"name": "r²SCAN", "program": "dft", "known_error": "In our tests its isomer shifts missed 27 measured ones by 0.12 mm/s on average, and its splittings were typically a quarter off, and too large for tin(II)."}, "notes": ["The parameters are for atoms at rest. Velocities are for the γ ray of 23.87 keV. The splitting has the sign of eQVzz, for the excited level's tabulated quadrupole moment Q of −132 mb (Stone, IAEA, INDC(NDS)-0833, 2021). A site's number counts its element's sites in the structure's order.", "The isomer shift is against CaSnO₃ or SnO₂, from the density at the nucleus by a straight line that is fitted to the measured shifts of 27 sites. How well it ranks similar crystals hasn't been tested.", "Spin–orbit coupling is left out, which can move the gradients at and beside Ir, Pt and Sn. In our tests it moved some heavy elements' by next to nothing, and Bi's in Bi₂Se₃ by over half."], "values": {"sites": {"Sn1": {"isomer_shift_mm_per_s": 1.94, "quadrupole_splitting_mm_per_s": -1.29, "Vzz_1e21_V_per_m2": 14.9, "asymmetry": 0.52, "Vzz_axis": "at 83° to its shortest bond (to Ir)"}, "Sn2": {"isomer_shift_mm_per_s": 1.99, "quadrupole_splitting_mm_per_s": -0.77, "Vzz_1e21_V_per_m2": 9.21, "asymmetry": 0.12, "Vzz_axis": "at 67° to its shortest bond (to Ir)"}}, "mean_isomer_shift_mm_per_s": 1.96}, "structure": {"cell": {"a": 7.682, "b": 4.379, "c": 11.795}, "sites": [["Sr", "2a", 0, 0, 0], ["Sr", "2b", 0.5, 0, 0.1202], ["Ir", "2a", 0, 0, 0.2726], ["Pt", "2b", 0.5, 0, 0.8462], ["Sn", "4c", 0.1983, 0, 0.7151], ["Sn", "4c", 0.2955, 0, 0.4049]], "relaxed_in": "r²SCAN", "starting_structure": "a calculated one from the Open Quantum Materials Database"}, "ground_state": {"method": "r²SCAN", "program": "dft", "energy_above_hull_meV_per_atom": 9, "magnetic_order": "none"}, "notes_on_the_results": {"notes": ["By Löwdin's projections, Sn1's valence shell holds 1.38 s and 2.69 p electrons, of which the p orbital along the axis of Vzz holds 0.80 electrons, and the two across it 0.94 each on average; Sn2's valence shell holds 1.39 s and 2.70 p electrons, of which the p orbital along the axis of Vzz holds 0.85 electrons, and the two across it 0.92 each on average. These counts move charge from anions to cations, so they compare only between sites with like neighbours, and to about 0.03 electron. In our tests an imbalance of under 0.2 electron followed the gradient poorly. In a few test crystals an s electron was worth about +3.6 mm/s of shift, and a p electron −0.4."]}, "run_times": {"this_property": ["r²SCAN single point with electric field gradients, 2 runs (8 atoms): 20 s (960 k-points) and 30 s (2,058 k-points) on 16 vCPUs (AMD EPYC).", "r²SCAN single point (8 atoms, 540 k-points): 41 s on 4 vCPUs (AMD EPYC).", "Together these used 16 vCPU-minutes."]}}